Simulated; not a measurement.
{"formula": "YInO3", "space_group": "P6_3cm", "property": "the electronic and static permittivities, Born charges and optical vibrations at Γ", "method": {"name": "the dielectric response, starting from the crystal as relaxed in HSE06+D3", "program": "our DFT code", "run_in": "HSE06+D3", "as_run": ["Our DFT code calculated the response to a field and the vibrations at Γ by perturbation theory in HSE06+D3, for the relaxed crystal. The force constants come from a coarser k-mesh than usual, and are corrected by the change that r²SCAN shows between the two."], "by_quantity": ["birefringence: HSE06+D3, of the electrons alone, at long wavelengths; in size", "refractive index: HSE06+D3, of the electrons alone, at long wavelengths"], "in_general": "Perturbation theory gives the electronic permittivity and, except in most magnets, the Born charges. Where it can't take the ground state's functional, another stands in. Harmonic vibrations give the ions' part. Against measurements, r²SCAN's electronic permittivity was typically 5% off (HSE06's 2%), at worst 31% high or 66% low, and the top frequency 3%. Across 120 crystals, r²SCAN's static permittivity was typically 4% off below 20, and 21% above. Our DFT code gives the electrons' response and force constants. A repeat uses VASP. Our own scripts take slopes where runs give only forces or Berry phases, impose symmetry and sum rules, find the modes, and apply Gonze and Lee's formulas."}, "notes": ["Our DFT code calculated the response to a field and the vibrations at Γ by perturbation theory in HSE06+D3, for the relaxed crystal. The force constants come from a coarser k-mesh than usual, and are corrected by the change that r²SCAN shows between the two."], "structure": {"cell": {"a": 6.229, "c": 12.175}, "sites": [["Y", "2a", 0, 0, 0], ["Y", "4b", "1/3", "2/3", 0.0356], ["In", "6c", 0.3334, 0, 0.2704], ["O", "2a", 0, 0, 0.302], ["O", "4b", "1/3", "2/3", 0.2429], ["O", "6c", 0.3058, 0, 0.0992], ["O", "6c", 0.3624, 0, 0.4398]], "relaxed_in": "HSE06+D3", "starting_structure": "a measured one from the Crystallography Open Database"}, "values": {"electronic_permittivity": 3.78, "static_permittivity": 12.0, "refractive_index": 1.944, "birefringence": 0.024, "lowest_optical_vibration_at_Γ_in_cm⁻¹": 76, "highest_vibration_at_Γ_without_the_longitudinal_shift_in_cm⁻¹": 664, "highest_vibration_at_Γ_with_the_longitudinal_shift_in_cm⁻¹": 677}, "notes_on_the_results": {"notes": ["Electronic permittivity ε∞, with the ions held: 3.75 in the plane of a and b and 3.84 along c, with a mean of 3.78. Well below the gap and above the vibrations, the mean gives a refractive index of 1.944, and the birefringence is 0.024, with the higher index for a field along c.", "Born charges in e, as means over directions, with their range over an element's sites: Y +3.71 to +3.72, In +3.11, O −2.34 to −2.17.", "Static permittivity, with the ions free and the cell held: 11.9 in the plane of a and b and 12.1 along c, with a mean of 12.0. Of the 8.22 that the ions add to the mean, 4.60 comes from the vibration at 297 cm⁻¹ (kinetic energy 80% O and 16% Y), 0.79 from that at 220 cm⁻¹ (67% O and 27% Y) and 0.76 from that at 338 cm⁻¹ (57% O and 37% In). The lowest vibration that adds 0.1 or more is at 160 cm⁻¹ (93% Y), and adds 0.25. The polar vibrations' mean frequency, weighted by what each adds and taken over inverse squares, is 289 cm⁻¹.", "Optical vibrations at Γ, without the longitudinal shift, run from 76 to 664 cm⁻¹, and number 87. The lowest one's kinetic energy is 66% In, 22% Y and 12% O, and the highest one's 90% O. With the field that a long polar wave brings, the highest frequency in any direction is 677 cm⁻¹."]}, "run_times": {"this_calculation": ["Our DFT code, HSE06+D3 DFPT Γ-point phonons with their ground state (30 atoms, 18 k-points): 7.0 min on 32 vCPUs (AMD EPYC).", "Our DFT code, r²SCAN DFPT Γ-point phonons with their ground state, 2 runs (30 atoms): 87 s (18 k-points) and 3.8 min (75 k-points) on 16 vCPUs.", "Our DFT code, HSE06 single point (30 atoms, 18 k-points): 86 s on 16 vCPUs (Intel Xeon).", "Our DFT code, HSE06 DFPT permittivity and Born charges with their ground state (30 atoms, 18 k-points): 15 min on 32 vCPUs (Intel Xeon).", "Together these used 13 vCPU-hours."]}}